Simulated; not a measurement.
{"formula": "C10H16BrCuN4Se2", "space_group": "C2/c", "property": "Bader charges", "method": {"name": "r²SCAN+rVV10, with Bader's analysis of the density", "program": "our DFT code", "known_error": "In our tests on over 100 crystals, our DFT code's and VASP's mean charges of an element differed by 0.01 e in the median, and by about 0.3 e at most, in perchlorates, where our DFT code's match a calculation with all the electrons."}, "notes": ["Sites are numbered by element in the order of the structure's list, and are given only where an element's atoms differ by 0.05 e or more.", "A Bader charge is not an oxidation state: in a salt it's usually smaller, and in an alloy it also counts how the atoms share the space.", "Our own script averages the atoms' charges, and gives any maximum of the density on a bond between two like atoms of a non-metal or metalloid to those atoms.", "The remaining notes are on the crystal's structure and ground state.", "r²SCAN binds monovalent Cu in halides too weakly against divalent Cu and the metal, by 0.3 to 0.5 eV for each Cu atom in our tests against measurement. So it makes the real CuCl, CuBr and CuI unstable, and halides with less Cu too stable.", "r²SCAN+rVV10 puts Cu's and Ag's filled d levels too high, so such a compound's gap is typically 0.6 to 1.1 eV too narrow, and can close."], "structure": {"cell": {"a": 9.991, "b": 10.302, "c": 14.516, "beta": 99.72}, "sites": [["N", "8f", 0.0068, 0.0947, 0.1379], ["N", "8f", 0.2069, 0.0686, 0.4168], ["H", "8f", -0.0032, 0.3008, 0.3379], ["H", "8f", 0.0868, 0.4554, 0.5822], ["H", "8f", 0.1367, 0.46, 0.4693], ["H", "8f", 0.165, -0.0081, 0.219], ["H", "8f", 0.1951, 0.0388, 0.1067], ["H", "8f", 0.1733, 0.4063, 0.0471], ["H", "8f", 0.2001, 0.1576, 0.1953], ["H", "8f", 0.2715, 0.2658, 0.4054], ["Cu", "4e", 0, 0.7607, 0.25], ["C", "8f", 0.0533, 0.2148, 0.3626], ["C", "8f", 0.0874, 0.0044, 0.395], ["C", "8f", 0.1505, 0.069, 0.1667], ["C", "8f", 0.1638, 0.5116, 0.0426], ["C", "8f", 0.1874, 0.1986, 0.3961], ["Se", "8f", 0.0598, 0.1744, 0.9038], ["Br", "4e", 0, 0.5277, 0.25]], "relaxed_in": "r²SCAN+rVV10", "starting_structure": "a measured one from the Crystallography Open Database"}, "values": {"mean_charges_e": {"N": -1.32, "H": 0.09, "Cu": 0.37, "C": 0.45, "Se": -0.16, "Br": -0.67}, "charges_of_unlike_sites_e": {"H1": 0.15, "H2": 0.09, "H3": 0.05, "H4": 0.07, "H5": 0.06, "H6": 0.08, "H7": 0.07, "H8": 0.14, "C1": 0.39, "C2": 0.85, "C3": 0.33, "C4": 0.3, "C5": 0.37}, "mean_basin_volumes_Å3": {"N": 10.9, "H": 6.2, "Cu": 19.2, "C": 9.6, "Se": 33.8, "Br": 39.2}}, "ground_state": {"method": "r²SCAN+rVV10", "program": "our DFT code", "energy_above_hull_meV_per_atom": 188, "magnetic_order": "none"}, "notes_on_the_results": {"notes": ["The remaining notes are on the crystal's structure and ground state.", "Its volume ends 5% smaller than in the measured structure from which it began. The calculation leaves out thermal and zero-point expansion."]}, "run_times": {"this_property": ["Our DFT code, r²SCAN+rVV10 single point with Bader charges (68 atoms, 60 k-points): 27 s on 16 vCPUs (AMD EPYC)."]}}